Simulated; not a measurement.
{"material": "P2₁/c HfO₂(10-1) on Fm-3m Pt(100)", "what": "A dielectric film's permittivity, and the inverse capacitance of its ideal interface, calculated in r²SCAN+rVV10", "check_against_measurements": "The interface capacitance from this method failed its check against measurements, so it is only an ideal, abrupt interface's and shouldn't be taken for a real device's. On six measured capacitors it did worse than guessing, being about 60 m²/F too low for two of amorphous Al₂O₃, for which sapphire stood in, and from 7 too low to 9 too high for the others. The permittivities were far better than guessing, but also missed the bars that were set beforehand: the static one through a few crystals with soft modes, and the electronic one narrowly.", "cell": {"method": "Both lattices are from r²SCAN+rVV10 in VASP, and the electrode is strained to fit the film. This is the pair's smallest fit, whose faces needn't be those that would grow. The learned potential PET-MAD, with D3's dispersion, relaxed 32 placings and chose the endings and how the two lie. r²SCAN+rVV10 in our DFT code then relaxed the stack to 0.01 eV/Å, within any symmetry that it nearly had, and with the electrode's last 3 Å held where that potential left it. The DFT runs have no spin. It wasn't searched for unstable modes, and nothing tests whether the two would react.", "film": {"bulk_lattice_lengths_A": [5.093, 5.17, 5.267], "atoms": 144, "thickness_between_outer_atoms_A": 23.7, "plane_at_the_interface_before_relaxing": "2 O"}, "electrode": {"bulk_lattice_lengths_A": [3.935, 3.935, 3.935], "atoms": 45, "thickness_between_outer_atoms_A": 8.1, "plane_at_the_interface_before_relaxing": "9 Pt", "strain_in_the_plane": "+4.2% and −4.6%"}, "shortest_distance_across": "1.97 Å, from the electrode's Pt to the film's O"}, "definitions": "The permittivity is along the film's normal. For a film of thickness t, 1/C per area is t/(ε ε₀) plus this one interface's inverse capacitance, and a capacitor's other interface adds its own. t counts from where the film would begin if all its atoms had the density of its middle, and each Å by which that plane is moved into the film adds 11.29/ε m²/F. A negative value only means that the film acts thinner than t. The added oxide thickness is the same quantity in Å of SiO₂. The electrode's imperfect screening is included. A small part of that, the Fermi level's rise within its bands, was worked out from its levels outside the program. Here t counts from 1.39 Å above the electrode's highest atom. Our DFT code's own output counts t from the input's dielectric_boundary, midway between the two sides, and lacks that small part, so it prints another value.", "with_relaxed_ions": {"method": "r²SCAN+rVV10, on 3×3 k-points with 0.15 eV of Gaussian smearing. A charged sheet over the film draws in 3×10¹² electrons per cm², and the values come from a straight line through the potential's change in the film. The ions relax in its field, at 0 K, with the film free along its normal and in shear but clamped in its plane. Constant forces cancel those that the first relaxation left.", "program": "Our DFT code (PAW, 500 eV)", "known_error": "The permittivity was a median of 4% from measurements at room temperature, on 39 crystals, but four of the five measured above 30 came out 18 to 110% too high. The inverse capacitance failed its check, and in trials on about 40 stacks a thicker film, a tighter relaxation or an electrode's finer k-mesh moved it by up to 0.8 m²/F, but for one that then fell into another structure.", "warnings": ["Some of these results are doubtful; see the notes after them."], "errors_from_the_lines_bend_and_any_leak_alone": {"permittivity": 0.2, "inverse_capacitance_m2_per_F": 0.1}, "static_permittivity": 16.2, "inverse_interface_capacitance_m2_per_F": 0.8, "added_oxide_thickness_A": 0.3, "notes_on_the_results": {"warnings": ["The gate stack's results may be inaccurate because the permittivity varies by 1.1% near the middle of the film. Use a thicker film of one material."]}}, "with_frozen_ions": {"method": "r²SCAN+rVV10, on 3×3 k-points with 0.15 eV of Gaussian smearing. A charged sheet over the film draws in 3×10¹² electrons per cm², and the values come from a straight line through the potential's change in the film. The ions are frozen.", "program": "Our DFT code (PAW, 500 eV)", "known_error": "The permittivity was 5% too high on average, against 36 measured crystals. This inverse capacitance wasn't compared with measurements. A k-mesh twice as fine moved it by up to 0.3 m²/F on ten electrodes. VASP repeated it within 0.5 on five of the six stacks that had a value in both codes.", "errors_from_the_lines_bend_and_any_leak_alone": {"permittivity": 0.002, "inverse_capacitance_m2_per_F": 0.02}, "electronic_permittivity": 4.43, "inverse_interface_capacitance_m2_per_F": 0.8, "added_oxide_thickness_A": 0.3}, "bulk_crystal": {"method": "The dielectric response of the film's bulk crystal in r²SCAN+rVV10, along the film's normal, at 0 K and in a fixed cell", "program": "our DFT code", "known_error": "Against measurements, the electronic value was 5% too high on average (41 crystals). The static one was a median of 5% off (43), but up to 60% too high where a mode is soft, and over three times too high in rutile.", "pressure_at_this_lattice_GPa": 0.5, "static_permittivity": 16.1, "electronic_permittivity": 4.43}, "structure": {"about": "As relaxed above. The first 144 atoms are the film's.", "cell_in_the_plane_A": [[5.17, 6.701], [-5.17, 6.701]], "symbols": "O Hf O O Hf O O Hf O O Hf O O Hf O O Hf O O Hf O O Hf O O Hf O O Hf O O Hf O O Hf O O Hf O O Hf O O Hf O O Hf O O Hf O O Hf O O Hf O O Hf O O Hf O O Hf O O Hf O O Hf O O Hf O O Hf O O Hf O O Hf O O Hf O O Hf O O Hf O O Hf O O Hf O O Hf O O Hf O O Hf O O Hf O O Hf O O Hf O O Hf O O Hf O O Hf O O Hf O O Hf O O Hf O O Hf O O Hf O O Hf O Pt Pt Pt Pt Pt Pt Pt Pt Pt Pt Pt Pt Pt Pt Pt Pt Pt Pt Pt Pt Pt Pt Pt Pt Pt Pt Pt Pt Pt Pt Pt Pt Pt Pt Pt Pt Pt Pt Pt Pt Pt Pt Pt Pt Pt", "positions_A": "0.00 9.05 39.11; -0.04 10.81 38.14; 4.08 6.07 38.24; 1.34 5.70 38.00; 0.20 0.85 37.80; 0.75 2.97 36.78; -1.79 10.55 37.19; 2.86 5.86 36.55; -1.24 7.82 36.35; -3.70 7.40 36.06; -2.66 9.34 35.81; 2.02 4.61 35.12; 4.56 5.63 35.25; -0.08 7.57 34.47; -1.11 9.54 34.33; 1.37 2.37 34.01; 0.35 4.37 33.97; 0.91 6.31 33.24; -1.67 7.37 33.21; -2.24 9.33 32.49; -1.19 11.29 32.38; 1.48 4.13 32.10; 2.51 6.08 31.97; -3.25 8.03 31.28; -0.67 9.11 31.21; -0.07 11.06 30.54; 4.06 6.33 30.41; 1.38 5.85 30.13; 0.35 1.12 29.99; 0.96 3.07 29.33; -1.62 10.85 29.23; 2.94 6.09 28.57; -1.19 8.07 28.43; -3.69 7.59 28.16; -2.66 9.56 28.02; 1.90 4.80 27.37; 4.48 5.89 27.25; -0.07 7.83 26.59; -1.11 9.81 26.45; 1.39 2.63 26.19; 0.36 4.60 26.05; 0.97 6.54 25.40; -1.61 7.63 25.27; -2.23 9.57 24.62; -1.19 11.55 24.47; 1.48 4.37 24.21; 2.51 6.34 24.07; -3.29 8.28 23.43; -0.71 9.38 23.28; -0.07 11.32 22.64; 4.05 6.58 22.49; 1.39 6.11 22.23; 0.35 1.39 22.09; 1.00 3.32 21.48; 3.60 4.42 21.27; 2.93 6.35 20.64; -1.18 8.32 20.51; -3.69 7.87 20.24; 2.51 3.14 20.12; 1.84 5.03 19.51; 4.41 6.21 19.24; -0.07 8.10 18.67; -1.09 10.02 18.55; 1.44 2.91 18.19; 0.32 4.88 18.06; -4.05 6.84 17.57; -1.41 7.99 17.09; -2.26 9.91 16.73; 3.90 5.04 16.71; 1.44 4.65 16.20; 2.56 6.58 16.25; -3.26 8.46 15.40; 0.00 2.35 39.11; -0.04 4.11 38.14; -1.09 6.07 38.24; -3.83 5.70 38.00; 0.20 7.55 37.80; 0.75 9.67 36.78; -1.79 3.85 37.19; -2.31 5.86 36.55; 3.93 7.82 36.35; 1.47 7.40 36.06; 2.51 9.34 35.81; -3.15 4.61 35.12; -0.61 5.63 35.25; -0.08 0.87 34.47; -1.11 2.84 34.33; 1.37 9.07 34.01; 0.35 11.07 33.97; -4.26 6.31 33.24; 3.50 7.37 33.21; 2.93 9.33 32.49; -1.19 4.59 32.38; 1.48 10.83 32.10; -2.66 6.08 31.97; 1.92 8.03 31.28; -0.67 2.40 31.21; -0.07 4.36 30.54; -1.11 6.33 30.41; -3.79 5.85 30.13; 0.35 7.82 29.99; 0.96 9.77 29.33; -1.62 4.15 29.23; -2.23 6.09 28.57; 3.98 8.07 28.43; 1.48 7.59 28.16; 2.51 9.56 28.02; -3.27 4.80 27.37; -0.69 5.89 27.25; -0.07 1.13 26.59; -1.11 3.11 26.45; 1.39 9.33 26.19; 0.36 11.30 26.05; -4.20 6.54 25.40; 3.56 7.63 25.27; 2.94 9.57 24.62; -1.19 4.85 24.47; 1.48 11.07 24.21; -2.66 6.35 24.07; 1.88 8.28 23.43; -0.71 2.67 23.28; -0.07 4.62 22.64; -1.12 6.59 22.49; -3.78 6.12 22.23; 0.35 8.08 22.10; 1.00 10.02 21.48; -1.57 4.43 21.28; -2.24 6.35 20.65; 3.98 8.33 20.52; 1.47 7.85 20.26; 2.51 9.83 20.13; -3.34 5.05 19.53; -0.78 6.19 19.23; -0.06 1.40 18.67; -1.09 3.34 18.55; 1.44 9.58 18.27; 0.35 11.57 18.08; 1.11 6.77 17.62; 3.80 7.96 17.12; -2.27 3.21 16.72; -1.22 5.08 16.66; 1.49 11.35 16.39; -2.61 6.52 16.21; 1.77 8.48 15.76; -4.25 7.81 6.00; -2.24 7.43 7.93; 0.84 1.13 9.90; -2.45 7.52 11.83; 0.50 1.19 13.96; -1.96 9.30 6.00; 0.06 8.92 7.93; -2.03 9.31 9.88; -0.11 8.95 11.82; -2.12 9.42 13.92; 0.34 10.79 6.00; -2.82 3.71 7.93; 0.28 10.80 9.87; 2.20 10.40 11.80; 0.11 10.87 13.79; -2.53 5.57 6.00; -0.52 5.20 7.93; -2.57 5.59 9.88; -0.64 5.21 11.89; -2.78 5.62 13.68; -0.23 7.06 6.00; 1.78 6.69 7.93; -0.28 7.06 9.90; 1.62 6.68 11.88; -0.56 7.13 13.80; 2.07 8.55 6.00; -1.09 1.48 7.93; 2.02 8.52 9.87; 3.95 8.23 11.90; 1.73 8.65 13.80; -0.81 3.34 6.00; 1.20 2.97 7.93; -0.86 3.35 9.90; 1.03 3.03 11.94; -1.12 3.41 13.91; 1.49 4.83 6.00; -1.67 11.16 7.93; 1.43 4.82 9.90; 3.31 4.42 11.88; 1.10 4.97 14.08; 3.79 6.32 6.00; -4.54 5.94 7.93; 3.72 6.32 9.91; 0.45 12.69 11.83; 3.54 6.32 13.75"}, "run_times": ["structure search with the learned potential PET-MAD and D3 (189 atoms): 341 s on 16 vCPUs (AMD EPYC).", "r²SCAN+rVV10 relaxation of the stack in our DFT code (189 atoms): 836 s on 32 vCPUs (AMD EPYC).", "r²SCAN+rVV10 gating of the stack with frozen ions in our DFT code (189 atoms): 974 s on 32 vCPUs (AMD EPYC).", "r²SCAN+rVV10 gating of the stack with relaxed ions in our DFT code (189 atoms): 3,199 s on 60 vCPUs (AMD EPYC).", "r²SCAN+rVV10 dielectric response of the bulk crystal in our DFT code (12 atoms): 84 s on 16 vCPUs (AMD EPYC)."]}